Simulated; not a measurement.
{"formula": "Mn(H2PO4)2·2H2O", "space_group": "P2_1/c", "property": "infrared spectrum", "method": {"name": "r²SCAN+U+rVV10 (U = 1.7 eV on Mn), from the harmonic vibrations at Γ and the Born charges, with those charges from Berry phases, and with the electronic permittivity in HSE06", "program": "dft", "known_error": "In our tests of r²SCAN on 200 measured infrared and Raman lines of 41 crystals, half of the frequencies were within 1.6% and nine in ten within 7%, soft ones worst, but no intensity was compared with a measurement; none of those tests was on a magnet."}, "notes": ["In our tests HSE06's electronic permittivity was 5% below the measured one in MnO, and 7 to 25% below PBEsol+U's in four oxides.", "By symmetry, the optical modes are 30Ag + 30Bg, seen in Raman spectra alone; and 32Au + 31Bu, seen in infrared spectra alone.", "Only a few kinds of bond are examined in naming a mode's motion, so it may also stretch others.", "The lines are at their harmonic, transverse frequencies. Stability away from Γ wasn't calculated. Intensities are areas, averaged over directions and for a mole of the formula as it's written. A relative one has the largest as 100, and is null where symmetry forbids the line. Brackets give the direction of the field that is absorbed. Only the main shares of the kinetic energy are given.", "The remaining notes are on the crystal's structure and ground state.", "In our tests on oxides of divalent Mn or Ni, the gap in r²SCAN with a U was mostly too narrow, by up to 1.8 eV.", "r²SCAN+U+rVV10 can choose the wrong magnetic order, or give one to a crystal that really has none."], "caution": "Some of these results are doubtful; see the notes after them.", "structure": {"cell": {"a": 5.261, "b": 10.183, "c": 8.67, "beta": 124.43}, "sites": [["Mn", "2a", 0, 0, 0], ["H", "4e", 0.1205, 0.2235, 0.5096], ["H", "4e", 0.4485, 0.609, 0.0945], ["H", "4e", 0.3962, 0.0458, 0.7194], ["H", "4e", 0.3849, 0.5772, 0.3223], ["P", "4e", 0.0959, 0.7157, 0.8383], ["O", "4e", 0.0232, 0.169, 0.8571], ["O", "4e", 0.1394, 0.17, 0.614], ["O", "4e", 0.1371, 0.6368, 0.3637], ["O", "4e", 0.4076, 0.6424, 0.9741], ["O", "4e", 0.4917, 0.0363, 0.2198]], "relaxed_in": "r²SCAN+U+rVV10 (U = 1.7 eV on Mn)", "starting_structure": "a measured one from the Crystallography Open Database"}, "values": {"infrared_active_lines": 63, "strongest_line_cm-1": 2994, "its_intensity_km_per_mol": 5592, "total_intensity_km_per_mol": 27522, "highest_polar_longitudinal_frequency_cm-1": 3410, "lines": [{"frequency_cm-1": 65, "symmetry": "Ag", "relative_intensity": null, "raman_active": true, "kinetic_energy": "O 75%, P 23%", "motion": "shifts H₂PO₄ groups"}, {"frequency_cm-1": 77, "symmetry": "Bu (⊥ b)", "relative_intensity": 0, "raman_active": false, "kinetic_energy": "O 84%", "motion": "turns H₂PO₄ groups"}, {"frequency_cm-1": 79, "symmetry": "Au (∥ b)", "relative_intensity": 0, "raman_active": false, "kinetic_energy": "O 70%, P 15%"}, {"frequency_cm-1": 80, "symmetry": "Bg", "relative_intensity": null, "raman_active": true, "kinetic_energy": "O 71%, P 28%", "motion": "shifts H₂PO₄ groups"}, {"frequency_cm-1": 85, "symmetry": "Ag", "relative_intensity": null, "raman_active": true, "kinetic_energy": "O 72%, P 26%", "motion": "shifts H₂PO₄ groups"}, {"frequency_cm-1": 93, "symmetry": "Au (∥ b)", "relative_intensity": 0, "raman_active": false, "kinetic_energy": "O 67%, Mn 19%"}, {"frequency_cm-1": 97, "symmetry": "Bg", "relative_intensity": null, "raman_active": true, "kinetic_energy": "O 93%", "motion": "turns H₂PO₄ groups"}, {"frequency_cm-1": 100, "symmetry": "Bu (⊥ b)", "relative_intensity": 0, "raman_active": false, "kinetic_energy": "O 76%"}, {"frequency_cm-1": 102, "symmetry": "Ag", "relative_intensity": null, "raman_active": true, "kinetic_energy": "O 85%"}, {"frequency_cm-1": 104, "symmetry": "Au (∥ b)", "relative_intensity": 0, "raman_active": false, "kinetic_energy": "O 64%, Mn 27%"}, {"frequency_cm-1": 122, "symmetry": "Bg", "relative_intensity": null, "raman_active": true, "kinetic_energy": "O 92%", "motion": "turns H₂PO₄ groups"}, {"frequency_cm-1": 128, "symmetry": "Bu (⊥ b)", "relative_intensity": 0, "raman_active": false, "kinetic_energy": "O 63%, Mn 30%"}, {"frequency_cm-1": 129, "symmetry": "Ag", "relative_intensity": null, "raman_active": true, "kinetic_energy": "O 90%", "motion": "turns H₂PO₄ groups"}, {"frequency_cm-1": 134, "symmetry": "Au (∥ b)", "relative_intensity": 0, "raman_active": false, "kinetic_energy": "O 71%, Mn 25%"}, {"frequency_cm-1": 146, "symmetry": "Bu (⊥ b)", "relative_intensity": 1, "raman_active": false, "kinetic_energy": "O 51%, Mn 39%"}, {"frequency_cm-1": 149, "symmetry": "Au (∥ b)", "relative_intensity": 0, "raman_active": false, "kinetic_energy": "Mn 65%, O 32%"}, {"frequency_cm-1": 156, "symmetry": "Bg", "relative_intensity": null, "raman_active": true, "kinetic_energy": "O 71%, P 27%", "motion": "shifts H₂PO₄ groups"}, {"frequency_cm-1": 160, "symmetry": "Ag", "relative_intensity": null, "raman_active": true, "kinetic_energy": "O 89%"}, {"frequency_cm-1": 165, "symmetry": "Au (∥ b)", "relative_intensity": 0, "raman_active": false, "kinetic_energy": "Mn 42%, O 41%, P 15%"}, {"frequency_cm-1": 181, "symmetry": "Bu (⊥ b)", "relative_intensity": 1, "raman_active": false, "kinetic_energy": "O 60%, Mn 31%"}, {"frequency_cm-1": 195, "symmetry": "Bg", "relative_intensity": null, "raman_active": true, "kinetic_energy": "O 87%", "motion": "shifts H₂O groups"}, {"frequency_cm-1": 197, "symmetry": "Bu (⊥ b)", "relative_intensity": 0, "raman_active": false, "kinetic_energy": "Mn 72%, O 23%"}, {"frequency_cm-1": 206, "symmetry": "Ag", "relative_intensity": null, "raman_active": true, "kinetic_energy": "O 79%, P 19%"}, {"frequency_cm-1": 228, "symmetry": "Bg", "relative_intensity": null, "raman_active": true, "kinetic_energy": "O 80%, P 17%"}, {"frequency_cm-1": 234, "symmetry": "Au (∥ b)", "relative_intensity": 3, "raman_active": false, "kinetic_energy": "O 71%, Mn 20%", "motion": "shifts H₂O groups"}, {"frequency_cm-1": 241, "symmetry": "Bu (⊥ b)", "relative_intensity": 0, "raman_active": false, "kinetic_energy": "O 78%, Mn 15%"}, {"frequency_cm-1": 245, "symmetry": "Bg", "relative_intensity": null, "raman_active": true, "kinetic_energy": "O 90%", "motion": "shifts H₂O groups"}, {"frequency_cm-1": 248, "symmetry": "Ag", "relative_intensity": null, "raman_active": true, "kinetic_energy": "O 90%", "motion": "shifts H₂O groups"}, {"frequency_cm-1": 250, "symmetry": "Au (∥ b)", "relative_intensity": 0, "raman_active": false, "kinetic_energy": "O 68%, Mn 17%"}, {"frequency_cm-1": 258, "symmetry": "Bu (⊥ b)", "relative_intensity": 2, "raman_active": false, "kinetic_energy": "O 63%, Mn 21%", "motion": "stretches Mn–O"}, {"frequency_cm-1": 277, "symmetry": "Au (∥ b)", "relative_intensity": 2, "raman_active": false, "kinetic_energy": "O 68%, Mn 21%", "motion": "stretches Mn–O"}, {"frequency_cm-1": 286, "symmetry": "Ag", "relative_intensity": null, "raman_active": true, "kinetic_energy": "O 89%", "motion": "shifts H₂O groups"}, {"frequency_cm-1": 292, "symmetry": "Bu (⊥ b)", "relative_intensity": 0, "raman_active": false, "kinetic_energy": "O 77%", "motion": "shifts H₂O groups"}, {"frequency_cm-1": 296, "symmetry": "Bg", "relative_intensity": null, "raman_active": true, "kinetic_energy": "O 84%"}, {"frequency_cm-1": 304, "symmetry": "Au (∥ b)", "relative_intensity": 0, "raman_active": false, "kinetic_energy": "O 88%"}, {"frequency_cm-1": 321, "symmetry": "Ag", "relative_intensity": null, "raman_active": true, "kinetic_energy": "O 88%", "motion": "shifts H₂O groups"}, {"frequency_cm-1": 348, "symmetry": "Au (∥ b)", "relative_intensity": 0, "raman_active": false, "kinetic_energy": "O 72%, Mn 19%", "motion": "stretches Mn–O"}, {"frequency_cm-1": 349, "symmetry": "Bg", "relative_intensity": null, "raman_active": true, "kinetic_energy": "O 94%", "motion": "bends H₂PO₄ groups"}, {"frequency_cm-1": 364, "symmetry": "Bu (⊥ b)", "relative_intensity": 2, "raman_active": false, "kinetic_energy": "O 91%", "motion": "bends H₂PO₄ groups"}, {"frequency_cm-1": 369, "symmetry": "Ag", "relative_intensity": null, "raman_active": true, "kinetic_energy": "O 91%", "motion": "bends H₂PO₄ groups"}, {"frequency_cm-1": 370, "symmetry": "Au (∥ b)", "relative_intensity": 0, "raman_active": false, "kinetic_energy": "O 92%", "motion": "bends H₂PO₄ groups"}, {"frequency_cm-1": 392, "symmetry": "Bu (⊥ b)", "relative_intensity": 2, "raman_active": false, "kinetic_energy": "O 74%", "motion": "shifts H₂O groups"}, {"frequency_cm-1": 394, "symmetry": "Bg", "relative_intensity": null, "raman_active": true, "kinetic_energy": "O 89%"}, {"frequency_cm-1": 405, "symmetry": "Ag", "relative_intensity": null, "raman_active": true, "kinetic_energy": "O 91%", "motion": "bends H₂PO₄ groups"}, {"frequency_cm-1": 406, "symmetry": "Bu (⊥ b)", "relative_intensity": 0, "raman_active": false, "kinetic_energy": "O 91%", "motion": "bends H₂PO₄ groups"}, {"frequency_cm-1": 437, "symmetry": "Bg", "relative_intensity": null, "raman_active": true, "kinetic_energy": "O 83%", "motion": "bends H₂PO₄ groups"}, {"frequency_cm-1": 451, "symmetry": "Au (∥ b)", "relative_intensity": 0, "raman_active": false, "kinetic_energy": "O 82%", "motion": "bends H₂PO₄ groups"}, {"frequency_cm-1": 487, "symmetry": "Bg", "relative_intensity": null, "raman_active": true, "kinetic_energy": "O 69%, P 23%", "motion": "bends H₂PO₄ groups"}, {"frequency_cm-1": 492, "symmetry": "Bu (⊥ b)", "relative_intensity": 7, "raman_active": false, "kinetic_energy": "O 65%, P 22%", "motion": "bends H₂PO₄ groups"}, {"frequency_cm-1": 498, "symmetry": "Au (∥ b)", "relative_intensity": 0, "raman_active": false, "kinetic_energy": "O 67%, P 29%", "motion": "bends H₂PO₄ groups"}, {"frequency_cm-1": 499, "symmetry": "Ag", "relative_intensity": null, "raman_active": true, "kinetic_energy": "O 71%, P 26%", "motion": "bends H₂PO₄ groups"}, {"frequency_cm-1": 503, "symmetry": "Au (∥ b)", "relative_intensity": 3, "raman_active": false, "kinetic_energy": "O 71%, P 20%", "motion": "bends H₂PO₄ groups"}, {"frequency_cm-1": 515, "symmetry": "Bu (⊥ b)", "relative_intensity": 5, "raman_active": false, "kinetic_energy": "O 71%, P 21%", "motion": "bends H₂PO₄ groups"}, {"frequency_cm-1": 516, "symmetry": "Ag", "relative_intensity": null, "raman_active": true, "kinetic_energy": "O 70%, P 24%", "motion": "bends H₂PO₄ groups"}, {"frequency_cm-1": 520, "symmetry": "Bg", "relative_intensity": null, "raman_active": true, "kinetic_energy": "O 75%, P 19%", "motion": "bends H₂PO₄ groups"}, {"frequency_cm-1": 547, "symmetry": "Au (∥ b)", "relative_intensity": 0, "raman_active": false, "kinetic_energy": "O 77%, P 16%", "motion": "bends H₂PO₄ groups"}, {"frequency_cm-1": 548, "symmetry": "Bg", "relative_intensity": null, "raman_active": true, "kinetic_energy": "O 80%", "motion": "bends H₂PO₄ groups"}, {"frequency_cm-1": 566, "symmetry": "Bu (⊥ b)", "relative_intensity": 1, "raman_active": false, "kinetic_energy": "O 77%", "motion": "bends H₂PO₄ groups"}, {"frequency_cm-1": 567, "symmetry": "Ag", "relative_intensity": null, "raman_active": true, "kinetic_energy": "O 74%, P 16%", "motion": "bends H₂PO₄ groups"}, {"frequency_cm-1": 622, "symmetry": "Au (∥ b)", "relative_intensity": 0, "raman_active": false, "kinetic_energy": "H 89%"}, {"frequency_cm-1": 639, "symmetry": "Ag", "relative_intensity": null, "raman_active": true, "kinetic_energy": "H 89%"}, {"frequency_cm-1": 641, "symmetry": "Bu (⊥ b)", "relative_intensity": 0, "raman_active": false, "kinetic_energy": "H 86%", "motion": "turns H₂O groups"}, {"frequency_cm-1": 644, "symmetry": "Bg", "relative_intensity": null, "raman_active": true, "kinetic_energy": "H 88%"}, {"frequency_cm-1": 719, "symmetry": "Ag", "relative_intensity": null, "raman_active": true, "kinetic_energy": "H 95%", "motion": "turns H₂O groups"}, {"frequency_cm-1": 727, "symmetry": "Bg", "relative_intensity": null, "raman_active": true, "kinetic_energy": "H 96%", "motion": "turns H₂O groups"}, {"frequency_cm-1": 732, "symmetry": "Au (∥ b)", "relative_intensity": 3, "raman_active": false, "kinetic_energy": "H 92%", "motion": "turns H₂O groups"}, {"frequency_cm-1": 744, "symmetry": "Bu (⊥ b)", "relative_intensity": 0, "raman_active": false, "kinetic_energy": "H 94%", "motion": "turns H₂O groups"}, {"frequency_cm-1": 882, "symmetry": "Bg", "relative_intensity": null, "raman_active": true, "kinetic_energy": "O 74%, H 18%", "motion": "stretches P–O symmetrically"}, {"frequency_cm-1": 884, "symmetry": "Ag", "relative_intensity": null, "raman_active": true, "kinetic_energy": "O 64%, H 28%", "motion": "stretches P–O symmetrically"}, {"frequency_cm-1": 885, "symmetry": "Bu (⊥ b)", "relative_intensity": 0, "raman_active": false, "kinetic_energy": "O 68%, H 24%", "motion": "stretches P–O symmetrically"}, {"frequency_cm-1": 887, "symmetry": "Au (∥ b)", "relative_intensity": 3, "raman_active": false, "kinetic_energy": "O 82%", "motion": "stretches P–O symmetrically"}, {"frequency_cm-1": 896, "symmetry": "Au (∥ b)", "relative_intensity": 3, "raman_active": false, "kinetic_energy": "H 92%"}, {"frequency_cm-1": 900, "symmetry": "Bu (⊥ b)", "relative_intensity": 6, "raman_active": false, "kinetic_energy": "H 91%", "motion": "bends H₂PO₄ groups"}, {"frequency_cm-1": 916, "symmetry": "Ag", "relative_intensity": null, "raman_active": true, "kinetic_energy": "H 79%, O 18%", "motion": "bends H₂PO₄ groups"}, {"frequency_cm-1": 921, "symmetry": "Bg", "relative_intensity": null, "raman_active": true, "kinetic_energy": "H 84%", "motion": "bends H₂PO₄ groups"}, {"frequency_cm-1": 938, "symmetry": "Au (∥ b)", "relative_intensity": 0, "raman_active": false, "kinetic_energy": "H 87%"}, {"frequency_cm-1": 946, "symmetry": "Bu (⊥ b)", "relative_intensity": 12, "raman_active": false, "kinetic_energy": "H 54%, O 27%, P 19%"}, {"frequency_cm-1": 954, "symmetry": "Bu (⊥ b)", "relative_intensity": 6, "raman_active": false, "kinetic_energy": "H 55%, O 34%"}, {"frequency_cm-1": 955, "symmetry": "Ag", "relative_intensity": null, "raman_active": true, "kinetic_energy": "O 41%, H 31%, P 28%", "motion": "stretches P–O antisymmetrically"}, {"frequency_cm-1": 963, "symmetry": "Bu (⊥ b)", "relative_intensity": 5, "raman_active": false, "kinetic_energy": "H 62%, O 23%, P 15%"}, {"frequency_cm-1": 963, "symmetry": "Au (∥ b)", "relative_intensity": 0, "raman_active": false, "kinetic_energy": "O 39%, P 31%, H 30%", "motion": "stretches P–O antisymmetrically"}, {"frequency_cm-1": 970, "symmetry": "Ag", "relative_intensity": null, "raman_active": true, "kinetic_energy": "H 70%, O 20%", "motion": "turns H₂O groups"}, {"frequency_cm-1": 972, "symmetry": "Bg", "relative_intensity": null, "raman_active": true, "kinetic_energy": "H 88%", "motion": "turns H₂O groups"}, {"frequency_cm-1": 978, "symmetry": "Bg", "relative_intensity": null, "raman_active": true, "kinetic_energy": "O 52%, P 34%", "motion": "stretches P–O antisymmetrically"}, {"frequency_cm-1": 986, "symmetry": "Bg", "relative_intensity": null, "raman_active": true, "kinetic_energy": "H 78%, O 16%"}, {"frequency_cm-1": 992, "symmetry": "Au (∥ b)", "relative_intensity": 0, "raman_active": false, "kinetic_energy": "H 70%, O 22%"}, {"frequency_cm-1": 994, "symmetry": "Ag", "relative_intensity": null, "raman_active": true, "kinetic_energy": "H 76%, O 20%"}, {"frequency_cm-1": 1037, "symmetry": "Bu (⊥ b)", "relative_intensity": 24, "raman_active": false, "kinetic_energy": "O 64%, P 26%", "motion": "stretches P–O symmetrically"}, {"frequency_cm-1": 1055, "symmetry": "Ag", "relative_intensity": null, "raman_active": true, "kinetic_energy": "O 59%, P 28%", "motion": "stretches P–O symmetrically"}, {"frequency_cm-1": 1070, "symmetry": "Au (∥ b)", "relative_intensity": 17, "raman_active": false, "kinetic_energy": "O 62%, P 31%", "motion": "stretches P–O symmetrically"}, {"frequency_cm-1": 1106, "symmetry": "Au (∥ b)", "relative_intensity": 4, "raman_active": false, "kinetic_energy": "O 52%, P 28%, H 20%", "motion": "stretches P–O antisymmetrically"}, {"frequency_cm-1": 1109, "symmetry": "Bg", "relative_intensity": null, "raman_active": true, "kinetic_energy": "O 55%, P 29%, H 15%", "motion": "stretches P–O symmetrically"}, {"frequency_cm-1": 1113, "symmetry": "Ag", "relative_intensity": null, "raman_active": true, "kinetic_energy": "O 55%, P 44%", "motion": "stretches P–O antisymmetrically"}, {"frequency_cm-1": 1129, "symmetry": "Bu (⊥ b)", "relative_intensity": 13, "raman_active": false, "kinetic_energy": "O 54%, P 44%", "motion": "stretches P–O antisymmetrically"}, {"frequency_cm-1": 1129, "symmetry": "Bg", "relative_intensity": null, "raman_active": true, "kinetic_energy": "O 46%, H 30%, P 25%", "motion": "stretches P–O antisymmetrically"}, {"frequency_cm-1": 1219, "symmetry": "Au (∥ b)", "relative_intensity": 0, "raman_active": false, "kinetic_energy": "H 87%", "motion": "bends H₂PO₄ groups"}, {"frequency_cm-1": 1222, "symmetry": "Bu (⊥ b)", "relative_intensity": 3, "raman_active": false, "kinetic_energy": "H 88%", "motion": "bends H₂PO₄ groups"}, {"frequency_cm-1": 1222, "symmetry": "Ag", "relative_intensity": null, "raman_active": true, "kinetic_energy": "H 89%", "motion": "bends H₂PO₄ groups"}, {"frequency_cm-1": 1224, "symmetry": "Bg", "relative_intensity": null, "raman_active": true, "kinetic_energy": "H 84%", "motion": "bends H₂PO₄ groups"}, {"frequency_cm-1": 1229, "symmetry": "Bu (⊥ b)", "relative_intensity": 4, "raman_active": false, "kinetic_energy": "H 86%", "motion": "bends H₂PO₄ groups"}, {"frequency_cm-1": 1234, "symmetry": "Ag", "relative_intensity": null, "raman_active": true, "kinetic_energy": "H 86%", "motion": "bends H₂PO₄ groups"}, {"frequency_cm-1": 1283, "symmetry": "Au (∥ b)", "relative_intensity": 12, "raman_active": false, "kinetic_energy": "H 74%", "motion": "bends H₂PO₄ groups"}, {"frequency_cm-1": 1326, "symmetry": "Bg", "relative_intensity": null, "raman_active": true, "kinetic_energy": "H 63%, O 19%, P 18%", "motion": "bends H₂PO₄ groups"}, {"frequency_cm-1": 1671, "symmetry": "Bg", "relative_intensity": null, "raman_active": true, "kinetic_energy": "H 94%", "motion": "bends H₂O groups"}, {"frequency_cm-1": 1675, "symmetry": "Ag", "relative_intensity": null, "raman_active": true, "kinetic_energy": "H 94%", "motion": "bends H₂O groups"}, {"frequency_cm-1": 1676, "symmetry": "Bu (⊥ b)", "relative_intensity": 7, "raman_active": false, "kinetic_energy": "H 94%", "motion": "bends H₂O groups"}, {"frequency_cm-1": 1676, "symmetry": "Au (∥ b)", "relative_intensity": 2, "raman_active": false, "kinetic_energy": "H 94%", "motion": "bends H₂O groups"}, {"frequency_cm-1": 2814, "symmetry": "Bu (⊥ b)", "relative_intensity": 83, "raman_active": false, "kinetic_energy": "H 93%", "motion": "stretches O–H"}, {"frequency_cm-1": 2816, "symmetry": "Ag", "relative_intensity": null, "raman_active": true, "kinetic_energy": "H 93%", "motion": "stretches O–H"}, {"frequency_cm-1": 2866, "symmetry": "Au (∥ b)", "relative_intensity": 37, "raman_active": false, "kinetic_energy": "H 93%", "motion": "stretches O–H"}, {"frequency_cm-1": 2888, "symmetry": "Bg", "relative_intensity": null, "raman_active": true, "kinetic_energy": "H 93%", "motion": "stretches O–H"}, {"frequency_cm-1": 2993, "symmetry": "Ag", "relative_intensity": null, "raman_active": true, "kinetic_energy": "H 94%", "motion": "stretches O–H"}, {"frequency_cm-1": 2994, "symmetry": "Bu (⊥ b)", "relative_intensity": 100, "raman_active": false, "kinetic_energy": "H 94%", "motion": "stretches O–H"}, {"frequency_cm-1": 3024, "symmetry": "Bg", "relative_intensity": null, "raman_active": true, "kinetic_energy": "H 94%", "motion": "stretches O–H"}, {"frequency_cm-1": 3047, "symmetry": "Au (∥ b)", "relative_intensity": 0, "raman_active": false, "kinetic_energy": "H 94%", "motion": "stretches O–H"}, {"frequency_cm-1": 3133, "symmetry": "Ag", "relative_intensity": null, "raman_active": true, "kinetic_energy": "H 93%", "motion": "stretches O–H"}, {"frequency_cm-1": 3142, "symmetry": "Bg", "relative_intensity": null, "raman_active": true, "kinetic_energy": "H 93%", "motion": "stretches O–H"}, {"frequency_cm-1": 3143, "symmetry": "Au (∥ b)", "relative_intensity": 43, "raman_active": false, "kinetic_energy": "H 93%", "motion": "stretches O–H"}, {"frequency_cm-1": 3187, "symmetry": "Bu (⊥ b)", "relative_intensity": 30, "raman_active": false, "kinetic_energy": "H 94%", "motion": "stretches O–H"}, {"frequency_cm-1": 3366, "symmetry": "Au (∥ b)", "relative_intensity": 18, "raman_active": false, "kinetic_energy": "H 95%", "motion": "stretches O–H"}, {"frequency_cm-1": 3368, "symmetry": "Ag", "relative_intensity": null, "raman_active": true, "kinetic_energy": "H 95%", "motion": "stretches O–H"}, {"frequency_cm-1": 3384, "symmetry": "Bg", "relative_intensity": null, "raman_active": true, "kinetic_energy": "H 95%", "motion": "stretches O–H"}, {"frequency_cm-1": 3386, "symmetry": "Bu (⊥ b)", "relative_intensity": 21, "raman_active": false, "kinetic_energy": "H 94%", "motion": "stretches O–H"}]}, "ground_state": {"method": "r²SCAN+U+rVV10", "program": "dft", "energy_above_hull_meV_per_atom": 0, "magnetic_order": "antiferromagnetic"}, "notes_on_the_results": {"notes": ["The second strongest line, at 2814 cm⁻¹, is 83% as strong as the strongest, so a small error could make them change places.", "The Born charges, as means over directions and each element's atoms, are 2.43 for Mn, 0.74 for H, 3.36 for P and −1.50 for O. A line's dipole needn't follow from the mean Born charges, since their principal values run from 0.29 to 1.74 for H and from −2.62 to −0.80 for O.", "A proton lies in a short hydrogen bond, which harmonic vibrations describe poorly."]}, "run_times": {"this_property": ["r²SCAN+U+rVV10 finite-difference Γ-point phonons with their ground state (42 atoms, 36 k-points, spin-polarised): 32 min on 16 vCPUs (AMD EPYC).", "r²SCAN+U+rVV10 single point with Berry-phase polarisation, 64 runs (42 atoms, 60 k-points, spin-polarised): 20 to 37 s each on 16 vCPUs (AMD EPYC), summing to 32 min.", "HSE06 single point (42 atoms, 8 k-points, spin-polarised): 32 s on 16 vCPUs (AMD EPYC).", "HSE06 DFPT permittivity and Born charges with their ground state (42 atoms, 8 k-points, further k-points of its own for the field's response, spin-polarised): 6.2 min on 32 vCPUs (AMD EPYC).", "Together these used 21 vCPU-hours."]}}